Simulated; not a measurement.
{"formula": "SrNi(CN)4·5H2O", "space_group": "C2/m", "property": "band gap", "method": {"name": "HSE06, without phonons or spin–orbit coupling, but for the values that name the coupling", "program": "dft", "known_error": "In our tests on eight compounds of Cr, Fe, Co or Ni without moments, HSE06's gap was always wider than the measured one, by 0.5 to 2.3 eV, about as much as it lay above plain r²SCAN's."}, "notes": ["If this gap lies between the filled and the empty d levels of Ni, HSE06 may overstate it, since in pyrite it sets such levels over 1 eV farther apart than GW does (Zhang and Jiang, 2021, Front. Chem. 9, 747972).", "Coordinates of k are in the reciprocal axes of the conventional cell."], "structure": {"cell": {"a": 10.314, "b": 15.148, "c": 6.833, "beta": 97.12}, "sites": [["Sr", "4g", 0, 0.3716, 0], ["Ni", "2a", 0, 0, 0], ["Ni", "2c", 0, 0, 0.5], ["C", "4g", 0, 0.1208, 0], ["C", "4h", 0, 0.121, 0.5], ["C", "4i", 0.1733, 0, 0.9656], ["C", "4i", 0.173, 0, 0.4743], ["O", "4i", 0.4934, 0, 0.2515], ["O", "8j", 0.1533, 0.3193, 0.3156], ["O", "8j", 0.188, 0.3232, 0.802], ["N", "4g", 0, 0.1975, 0], ["N", "4h", 0, 0.1978, 0.5], ["N", "4i", 0.2845, 0, 0.9509], ["N", "4i", 0.2849, 0, 0.4654], ["H", "4i", 0.4165, 0, 0.3229], ["H", "4i", 0.4297, 0, 0.6495], ["H", "8j", 0.1024, 0.2789, 0.3889], ["H", "8j", 0.1901, 0.3619, 0.4125], ["H", "8j", 0.2157, 0.2641, 0.7692], ["H", "8j", 0.2307, 0.1465, 0.1574]], "relaxed_in": "r²SCAN+rVV10", "starting_structure": "a calculated one from the Open Quantum Materials Database"}, "values": {"band_gap_eV": 3.77, "gap_type": "direct", "valence_top_at": "zone-boundary point k = (0, 1, 0)", "conduction_bottom_at": "zone-boundary point k = (0, 1, 0)", "least_direct_gap_eV": 3.77, "band_gap_with_spin_orbit_eV": 3.76}, "ground_state": {"method": "r²SCAN+rVV10", "program": "dft", "energy_above_hull_meV_per_atom": 178, "band_gap_eV": 2.12, "magnetic_order": "none"}, "notes_on_the_results": {"notes": ["The valence bands are as high at Γ, to within 0.01 eV.", "The gap with spin–orbit coupling is HSE06's, less the 0.01 eV that the coupling takes from the gap in r²SCAN on this structure."]}, "run_times": {"this_property": ["HSE06 single point with band energies (50 atoms, 24 k-points, bands at 1 k-point): 33 s on 32 vCPUs (AMD EPYC).", "r²SCAN single point, 2 runs (50 atoms): 7 s (24 k-points) and 15 s (80 k-points) on 16 vCPUs (AMD EPYC).", "r²SCAN single point with band energies, 2 runs (50 atoms, 24 k-points): 9 s (bands at 10 k-points) and 18 s (bands at 50 k-points) on 16 vCPUs (AMD EPYC).", "r²SCAN+SOC single point with band energies (50 atoms, 24 k-points, with a search for the band edges over many further k-points): 37 s on 16 vCPUs (AMD EPYC).", "Together these used 41 vCPU-minutes.", "Of these, the runs added for a study of the band edges with spin–orbit coupling (methods run: r²SCAN, r²SCAN+SOC) used 23 vCPU-minutes.", "A calculation may also rest on runs that weren't added for it."]}}